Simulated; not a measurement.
{"formula": "LaMgAg", "space_group": "P-6m2", "property": "Bader charges", "method": {"name": "r²SCAN, with Bader's analysis of the density", "program": "our DFT code", "known_error": "In our tests on over 100 crystals, our DFT code's and VASP's mean charges of an element differed by 0.01 e in the median, and by about 0.3 e at most, in perchlorates, where our DFT code's match a calculation with all the electrons."}, "notes": ["A Bader charge is not an oxidation state: in a salt it's usually smaller, and in an alloy it also counts how the atoms share the space.", "Our own script averages the atoms' charges, and gives any maximum of the density on a bond between two like atoms of a non-metal or metalloid to those atoms.", "Electrons between the atoms, as in an electride, count as an atom's unless the density has a maximum there."], "structure": {"cell": {"a": 5.032, "c": 3.54}, "sites": [["La", "1a", 0, 0, 0], ["Mg", "1d", "1/3", "2/3", 0.5], ["Ag", "1f", "2/3", "1/3", 0.5]], "relaxed_in": "r²SCAN", "starting_structure": "a calculated one from the Alexandria database"}, "values": {"mean_charges_e": {"La": 1.0, "Mg": 0.84, "Ag": -1.84}, "mean_basin_volumes_Å3": {"La": 27.1, "Mg": 14.2, "Ag": 36.3}}, "ground_state": {"method": "r²SCAN", "program": "our DFT code", "energy_above_hull_meV_per_atom": 78, "magnetic_order": "none"}, "notes_on_the_results": {"notes": ["The remaining notes are on the crystal's structure and ground state.", "The crystal lies 78 meV per atom above another structure of this formula, one from the Materials Project in space group P-62m."]}, "run_times": {"this_property": ["Our DFT code, r²SCAN single point with Bader charges (3 atoms, 3,211 k-points): 24 s on 4 vCPUs (Intel Xeon)."]}}